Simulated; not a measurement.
{"formula": "Ti5Cu", "space_group": "P-62m", "property": "magnetic ground state among collinear orders", "method": {"name": "r²SCAN", "program": "dft", "known_error": "On metals with no moment on V to Ni or in an f shell in our tests, it told rightly whether a magnet has a net moment or is an antiferromagnet in 4 of 7, gave moments to 7 of 18 that have no magnetic order, and made weak magnets' moments several times too large. Its competing phases and elements may have used any of our builds. Put on one zero, their energies agreed within 0.13 meV per atom in nine of ten, but about one magnetic run in fifty ended in another state."}, "notes": ["The moments are spins alone, and a site's is that within a sphere whose radius is about 0.4 of its atom's shortest bond.", "A label such as Ti1 counts that element's sites, in the structure's order.", "r²SCAN can give a metal moments that are too large, or that the real one lacks, and can choose the wrong order."], "caution": "Some of these results are doubtful; see the notes after them.", "values": {"magnetic_order": "ferromagnetic", "kind_of_order_is_decided_in_this_method": false, "net_moment_μB_per_formula_unit": 1.28, "magnetisation_T": 0.15, "site_moments_μB": {"Ti1": 0.54, "Ti2": -0.05, "Cu": 0.05}, "spin_polarisation_at_fermi_level_percent": -63, "list_of_orders": [{"order": "parallel spins", "energy_meV_per_magnetic_atom": 0}, {"order": "spins opposed in none of the Ti1–Ti1 pairs at 2.85 Å, 1/3 of the Ti1–Ti2 pairs at 2.87 Å, 3/4 of the Ti2–Ti2 pairs at 2.92 Å and none of the Ti1–Ti1 pairs at 4.63 Å", "energy_meV_per_magnetic_atom": 2.3}, {"order": "spins opposed in none of the Ti1–Ti1 pairs at 2.85 Å, 1/3 of the Ti1–Ti2 pairs at 2.87 Å, 2/3 of the Ti2–Ti2 pairs at 2.92 Å and none of the Ti1–Ti1 pairs at 4.63 Å", "energy_meV_per_magnetic_atom": 9.6}]}, "structure": {"cell": {"a": 4.932, "c": 4.632}, "sites": [["Ti", "2c", "1/3", "2/3", 0], ["Ti", "3g", 0.3162, 0, 0.5], ["Cu", "1a", 0, 0, 0]], "relaxed_in": "r²SCAN", "starting_structure": "a calculated one from the Open Quantum Materials Database"}, "ground_state": {"method": "r²SCAN", "program": "dft", "energy_above_hull_meV_per_atom": 132}, "notes_on_the_results": {"notes": ["By their coarse meshes of k-points, the list's energies can be several meV off.", "The polarisation is averaged over about 0.1 eV, and is negative since it favours the minority spin.", "The magnetic order is undecided, since the lowest states are too close to rank with confidence. One of them has opposed spins and no net moment, and the values are for another.", "This is the lowest state found from ten collinear starts. The list's distances and energies, per magnetic atom, are from rougher runs with fewer k-points, on the structure relaxed from parallel spins. With the two compared states relaxed and with the full k-points, the best other state (spins opposed in 1/3 of the Ti1–Ti1 pairs at 2.85 Å, 2/5 of Ti1–Ti2 at 2.87 Å, 3/4 of Ti2–Ti2 at 2.92 Å and none of Ti1–Ti1 at 4.63 Å) lies 1.1 meV per magnetic atom higher. The list leaves out further states, from +11.0 up. The atoms that count as magnetic here are 2/5 of the Ti."]}}